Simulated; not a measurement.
{"material": "amorphous Zr₀.₆Si₀.₄O₂ on monolayer WSe₂", "family": "amorphous insulators on monolayer channels", "design": {"channel": "WSe2", "host": "Zr", "guest": "Si", "share": 0.4, "nitrogen": 0}, "what": "one periodic stack of amorphous Zr₀.₆Si₀.₄O₂ and monolayer WSe₂, with two interfaces", "formula": "W12Zr25H8O88Se24Si17", "method": "A stack is periodic, with one perfect trigonal prismatic sheet of 12 formula units between the two faces of a film of the insulator. The film was melted and quenched alone by the learned potential PET-MAD, with every mass set to 25 u, and four hydrogens on each face, which extra anions balance (two H₂O in an oxide). Restraints kept it within 21 Å, the anions apart, and each hydrogen on an anion near its face. That potential, with D3's dispersion, laid the sheet on the film and set the stack's height. Then r²SCAN+rVV10 relaxed its atoms for up to about eight steps at Γ, and r²SCAN at one other k-point lined up the sheet and the film's middle by the potentials at their atoms. The insulator's edges are medians over 6 cells of the glass alone, which PET-MAD quenched and r²SCAN relaxed. They are from PBE0 with 1/ε∞ of exact exchange, in one snapshot of PET-MAD's zero-point and 300 K vibrations. The sheet is cut from the 2H crystal, as r²SCAN+rVV10 relaxes that. Its edges are the free sheet's in HSE06, each moved as spin–orbit coupling moves r²SCAN's. The code is our DFT code, but for the crystal, the spin–orbit shifts and the glass's ε∞, which are VASP's.", "check_against_measurements": {"summary": "This method failed its check, against 20 barriers for holes by photoemission on MoS₂ and WS₂ of one or more layers. A change of insulator was 1.31 eV off (root mean square), where 0.5 was allowed and predicting no change gives 1.28. The values were 1.0 eV off, and the worst, one each of TiO₂ and ZnO, 2.5 eV. Three changes of channel on silica were 0.95 eV off, against 0.57. Six conduction edges by internal photoemission were from 0.4 eV too low to 1.4 eV too high. These figures are from before hydrogen was tethered to the anions in the melt. The channel's gap, which the barrier for electrons subtracts, is unchecked, as are the density, the permittivity and the bonds.", "properties": {}}, "caveats": ["The barriers rest on the dipoles of the film's faces, which the potential and the assumed amount of hydrogen set, and the standard errors leave that out. The potential feels no long-range field, and nothing keeps a film unpolarised. So a stack's barriers are for the film's middle, between faces whose own can differ by 2 eV. An insulator that is grown on a sheet may meet it quite differently, and its screening of the sheet's gap isn't included.", "A stack has a gap if r²SCAN gives it over 0.3 eV at its one k-point. The others are averaged in, and the mean is unsound if they are the majority.", "By our own rule, a cell is partly crystallised if its cations' strongest Bragg peak is over half a perfect crystal's. Glassy ones have 0.15 to 0.4 of it, and some lie between.", "The hybrid's gaps of these glasses can miss those of real films by about 2 eV either way. Silica's is 9.9 eV against a measured 8.9 (Afanas'ev and Stesmans, 2000).", "The quick quench leaves defects in some films, such as molecules of water, or silicon with under four anions."], "this_stack": {"electron_barrier_ev": 0.277, "hole_barrier_ev": 4.688, "r2scan_gap_at_one_k_point_ev": 1.432}, "mean_of_all_stacks": {"electron_barrier_ev": 1.179, "hole_barrier_ev": 3.785, "percent_with_a_gap": 100.0}, "partly_crystallised": false, "strongest_bragg_peak_of_the_cations": 0.301, "closest_pair_across_without_hydrogen": {"atoms": "Se–O", "angstrom": 2.93}, "hydrogens_on_no_anion": 0, "oxygens_with_two_or_more_hydrogens": 0, "silicons_with_under_four_anions": 0, "quench_ps": 14.4, "structure_from_learned_potential": {"lattice_angstrom": [[11.424, 0.0, 0.0], [-5.712, 9.894, 0.0], [0.0, 0.0, 25.445]], "sites_fractional": [["W", 0.1908, 0.6795, 0.0505], ["Se", 0.8577, 0.3468, 0.9854], ["Se", 0.8571, 0.3464, 0.1161], ["W", 0.3575, 0.0129, 0.0505], ["Se", 0.0243, 0.6798, 0.9851], ["Se", 0.025, 0.6809, 0.1156], ["W", 0.191, 0.1798, 0.0509], ["Se", 0.8568, 0.8462, 0.9854], ["Se", 0.8582, 0.8465, 0.1166], ["W", 0.3578, 0.5132, 0.051], ["Se", 0.0227, 0.1786, 0.9866], ["Se", 0.0242, 0.1796, 0.116], ["W", 0.5235, 0.8454, 0.0507], ["Se", 0.1907, 0.5117, 0.9854], ["Se", 0.1906, 0.5131, 0.1161], ["W", 0.5252, 0.347, 0.0513], ["Se", 0.191, 0.014, 0.9852], ["Se", 0.1908, 0.0129, 0.1157], ["W", 0.691, 0.68, 0.0514], ["Se", 0.3591, 0.3465, 0.9862], ["Se", 0.3575, 0.3463, 0.1161], ["W", 0.8563, 0.0119, 0.0513], ["Se", 0.5247, 0.6791, 0.9855], ["Se", 0.5236, 0.6795, 0.1166], ["W", 0.6909, 0.1797, 0.0505], ["Se", 0.3575, 0.8462, 0.9852], ["Se", 0.357, 0.8461, 0.116], ["W", 0.858, 0.5139, 0.0509], ["Se", 0.5245, 0.1806, 0.9854], ["Se", 0.5249, 0.1791, 0.1156], ["W", 0.024, 0.8465, 0.0504], ["Se", 0.691, 0.5139, 0.9862], ["Se", 0.6918, 0.5134, 0.1166], ["W", 0.0237, 0.3464, 0.051], ["Se", 0.6907, 0.0123, 0.9854], ["Se", 0.6893, 0.0124, 0.116], ["Zr", 0.5437, 0.4898, 0.4926], ["Si", 0.4295, 0.1866, 0.273], ["O", 0.2564, 0.8647, 0.6328], ["O", 0.3174, 0.0747, 0.3113], ["O", 0.557, 0.1594, 0.2697], ["O", 0.3513, 0.3944, 0.4518], ["O", 0.6148, 0.4035, 0.5494], ["O", 0.7341, 0.2036, 0.7028], ["Si", 0.8524, 0.027, 0.7986], ["Zr", 0.0546, 0.1702, 0.3846], ["O", 0.6816, 0.8725, 0.5043], ["O", 0.328, 0.6563, 0.4236], ["O", 0.8419, 0.1162, 0.4068], ["Zr", 0.2537, 0.982, 0.3767], ["O", 0.0647, 0.2486, 0.4552], ["O", 0.0201, 0.2967, 0.7223], ["O", 0.0545, 0.8157, 0.817], ["Zr", 0.0625, 0.1345, 0.6985], ["O", 0.5556, 0.6426, 0.4413], ["O", 0.1349, 0.7465, 0.5038], ["O", 0.3613, 0.6728, 0.7518], ["O", 0.6335, 0.7453, 0.5975], ["O", 0.9442, 0.3746, 0.6367], ["O", 0.5739, 0.9167, 0.4087], ["O", 0.4831, 0.9955, 0.7282], ["O", 0.6756, 0.9754, 0.6339], ["O", 0.5206, 0.247, 0.7274], ["O", 0.268, 0.8169, 0.3621], ["O", 0.2369, 0.3347, 0.3566], ["Zr", 0.2103, 0.3075, 0.513], ["O", 0.6881, 0.0555, 0.3231], ["O", 0.4317, 0.9238, 0.5016], ["O", 0.5119, 0.4754, 0.7494], ["O", 0.9483, 0.4748, 0.8242], ["Zr", 0.7584, 0.702, 0.3783], ["O", 0.4778, 0.3323, 0.3005], ["O", 0.8182, 0.3971, 0.4333], ["Si", 0.2262, 0.6636, 0.3768], ["O", 0.6917, 0.4052, 0.8734], ["Zr", 0.273, 0.7963, 0.5586], ["O", 0.3725, 0.1793, 0.2147], ["Zr", 0.332, 0.4876, 0.7363], ["O", 0.0722, 0.599, 0.3956], ["Zr", 0.334, 0.5589, 0.6011], ["O", 0.1737, 0.6148, 0.5923], ["O", 0.9733, 0.5876, 0.2366], ["Si", 0.6892, 0.3761, 0.399], ["O", 0.4003, 0.4557, 0.5478], ["O", 0.586, 0.3949, 0.4356], ["O", 0.9113, 0.7256, 0.7196], ["O", 0.6698, 0.5098, 0.6575], ["O", 0.1853, 0.2658, 0.89], ["O", 0.1602, 0.3927, 0.5687], ["Si", 0.0749, 0.9617, 0.8007], ["Zr", 0.7805, 0.5788, 0.5905], ["O", 0.7221, 0.6637, 0.5292], ["O", 0.0213, 0.4433, 0.4835], ["Zr", 0.9778, 0.6368, 0.7766], ["O", 0.8682, 0.238, 0.5464], ["O", 0.2045, 0.5088, 0.675], ["O", 0.1088, 0.0335, 0.3902], ["Zr", 0.3464, 0.8064, 0.7072], ["O", 0.439, 0.7601, 0.6451], ["O", 0.2443, 0.3578, 0.7953], ["O", 0.8856, 0.9169, 0.5639], ["Si", 0.9245, 0.2723, 0.2693], ["O", 0.9815, 0.4918, 0.7256], ["Si", 0.5352, 0.2474, 0.5719], ["O", 0.6622, 0.2203, 0.7932], ["Zr", 0.0115, 0.4505, 0.5615], ["Si", 0.4882, 0.0779, 0.4786], ["O", 0.8831, 0.7406, 0.3181], ["O", 0.0532, 0.4039, 0.2447], ["O", 0.8873, 0.0371, 0.7363], ["O", 0.8533, 0.1518, 0.226], ["O", 0.4462, 0.1516, 0.5236], ["Zr", 0.8543, 0.2495, 0.4679], ["O", 0.8135, 0.3114, 0.2928], ["Zr", 0.382, 0.52, 0.3908], ["Zr", 0.0811, 0.8421, 0.6721], ["O", 0.7657, 0.5172, 0.7732], ["O", 0.3962, 0.0672, 0.4284], ["O", 0.6938, 0.9392, 0.8127], ["O", 0.653, 0.7728, 0.6983], ["O", 0.4266, 0.5125, 0.6587], ["O", 0.6497, 0.1515, 0.4726], ["O", 0.4278, 0.236, 0.6149], ["O", 0.9513, 0.7246, 0.6172], ["Zr", 0.8333, 0.5713, 0.2836], ["O", 0.6299, 0.2332, 0.3678], ["O", 0.9638, 0.1363, 0.6259], ["O", 0.9414, 0.9638, 0.8235], ["O", 0.8886, 0.5264, 0.5423], ["O", 0.9029, 0.1799, 0.8203], ["O", 0.1787, 0.2324, 0.239], ["Si", 0.5243, 0.4875, 0.2845], ["O", 0.7659, 0.8819, 0.3667], ["Si", 0.7338, 0.8085, 0.5471], ["O", 0.5505, 0.5721, 0.3414], ["Zr", 0.5929, 0.3673, 0.8067], ["Si", 0.6042, 0.8173, 0.6475], ["O", 0.2032, 0.1012, 0.8218], ["O", 0.1584, 0.7604, 0.7277], ["O", 0.6625, 0.5445, 0.2511], ["Zr", 0.2066, 0.3928, 0.2821], ["O", 0.698, 0.7083, 0.8031], ["O", 0.2624, 0.2808, 0.698], ["O", 0.3891, 0.7008, 0.5391], ["Si", 0.6674, 0.1849, 0.3142], ["Zr", 0.7081, 0.6452, 0.7307], ["O", 0.9967, 0.2305, 0.3156], ["O", 0.256, 0.5688, 0.3356], ["O", 0.0812, 0.0094, 0.6377], ["O", 0.7441, 0.4949, 0.3545], ["Zr", 0.4994, 0.7945, 0.4712], ["Zr", 0.4633, 0.3537, 0.6758], ["O", 0.4231, 0.3165, 0.846], ["Si", 0.5925, 0.1541, 0.7349], ["Si", 0.7129, 0.9874, 0.3768], ["Si", 0.0449, 0.426, 0.6874], ["O", 0.8649, 0.684, 0.4347], ["Zr", 0.8768, 0.3136, 0.7805], ["Si", 0.2649, 0.2611, 0.8371], ["O", 0.6416, 0.21, 0.597], ["O", 0.3989, 0.4924, 0.2579], ["O", 0.1252, 0.1281, 0.5456], ["Si", 0.0117, 0.048, 0.5896], ["Zr", 0.9761, 0.6011, 0.4617], ["O", 0.0968, 0.9857, 0.7358], ["Zr", 0.7806, 0.1707, 0.6245], ["H", 0.296, 0.1967, 0.2163], ["H", 0.0217, 0.5384, 0.2314], ["H", 0.0905, 0.1553, 0.2333], ["H", 0.7848, 0.0657, 0.2394], ["H", 0.0989, 0.2562, 0.881], ["H", 0.7701, 0.748, 0.8285], ["H", 0.7881, 0.4395, 0.8713], ["H", 0.6581, 0.8425, 0.8073]]}, "structure_after_r2scan": {"lattice_angstrom": [[11.424, 0.0, 0.0], [-5.712, 9.894, 0.0], [0.0, 0.0, 25.445]], "sites_fractional": [["W", 0.1944, 0.699, 0.0488], ["Se", 0.8619, 0.3659, 0.9836], ["Se", 0.8601, 0.3656, 0.115], ["W", 0.3611, 0.0325, 0.0488], ["Se", 0.0275, 0.6987, 0.983], ["Se", 0.0281, 0.7, 0.1141], ["W", 0.195, 0.1994, 0.0491], ["Se", 0.8598, 0.8655, 0.9834], ["Se", 0.8616, 0.8654, 0.115], ["W", 0.3611, 0.5321, 0.0495], ["Se", 0.0254, 0.1982, 0.985], ["Se", 0.0279, 0.1986, 0.1147], ["W", 0.5268, 0.8652, 0.0489], ["Se", 0.1943, 0.5312, 0.9837], ["Se", 0.1947, 0.5332, 0.1152], ["W", 0.5286, 0.3658, 0.0495], ["Se", 0.1946, 0.0334, 0.9829], ["Se", 0.1936, 0.0314, 0.1141], ["W", 0.6944, 0.699, 0.0496], ["Se", 0.3628, 0.3663, 0.9841], ["Se", 0.3616, 0.3657, 0.1151], ["W", 0.8594, 0.0311, 0.0496], ["Se", 0.5275, 0.6982, 0.9837], ["Se", 0.5275, 0.6993, 0.115], ["W", 0.6946, 0.1987, 0.0487], ["Se", 0.3607, 0.8656, 0.9831], ["Se", 0.3605, 0.8658, 0.1146], ["W", 0.861, 0.5325, 0.049], ["Se", 0.5279, 0.1995, 0.9832], ["Se", 0.529, 0.1984, 0.1143], ["W", 0.0275, 0.8659, 0.0484], ["Se", 0.6941, 0.5332, 0.9838], ["Se", 0.6951, 0.5324, 0.1151], ["W", 0.0275, 0.3662, 0.0498], ["Se", 0.694, 0.0316, 0.9832], ["Se", 0.6922, 0.0312, 0.1146], ["Zr", 0.541, 0.4848, 0.4928], ["Si", 0.4267, 0.182, 0.2733], ["O", 0.255, 0.8582, 0.6336], ["O", 0.3155, 0.0692, 0.3121], ["O", 0.5539, 0.1545, 0.2702], ["O", 0.3484, 0.3875, 0.452], ["O", 0.6121, 0.3986, 0.5503], ["O", 0.7331, 0.1971, 0.7017], ["Si", 0.8612, 0.027, 0.8022], ["Zr", 0.0524, 0.1662, 0.3839], ["O", 0.6771, 0.8666, 0.5062], ["O", 0.3231, 0.6493, 0.4252], ["O", 0.8385, 0.1101, 0.4074], ["Zr", 0.2491, 0.9749, 0.3766], ["O", 0.0626, 0.2447, 0.455], ["O", 0.0203, 0.2932, 0.7225], ["O", 0.0583, 0.8117, 0.8167], ["Zr", 0.0618, 0.1293, 0.6994], ["O", 0.5488, 0.6364, 0.443], ["O", 0.1322, 0.742, 0.5042], ["O", 0.3598, 0.6658, 0.7518], ["O", 0.6366, 0.7382, 0.5993], ["O", 0.943, 0.3685, 0.6363], ["O", 0.571, 0.9116, 0.4099], ["O", 0.4839, 0.9891, 0.7285], ["O", 0.6771, 0.9686, 0.6337], ["O", 0.5227, 0.2425, 0.7284], ["O", 0.269, 0.8123, 0.3625], ["O", 0.2343, 0.3287, 0.3566], ["Zr", 0.2071, 0.3017, 0.5128], ["O", 0.6836, 0.0503, 0.3238], ["O", 0.4285, 0.919, 0.5017], ["O", 0.5103, 0.4715, 0.749], ["O", 0.9518, 0.4706, 0.8237], ["Zr", 0.7573, 0.6972, 0.3773], ["O", 0.4748, 0.3266, 0.3022], ["O", 0.8157, 0.3935, 0.4339], ["Si", 0.2241, 0.6584, 0.3777], ["O", 0.6952, 0.3942, 0.8745], ["Zr", 0.2712, 0.7934, 0.5591], ["O", 0.3716, 0.1775, 0.2152], ["Zr", 0.3301, 0.4799, 0.7366], ["O", 0.0696, 0.5967, 0.3963], ["Zr", 0.3308, 0.5526, 0.6015], ["O", 0.1715, 0.6106, 0.592], ["O", 0.9774, 0.5884, 0.2374], ["Si", 0.687, 0.3722, 0.3991], ["O", 0.3972, 0.4506, 0.5478], ["O", 0.5831, 0.3902, 0.4357], ["O", 0.9102, 0.7184, 0.72], ["O", 0.6688, 0.5045, 0.6586], ["O", 0.1852, 0.2506, 0.8889], ["O", 0.1576, 0.3879, 0.5682], ["Si", 0.0828, 0.9597, 0.8013], ["Zr", 0.7783, 0.5746, 0.5916], ["O", 0.7209, 0.6586, 0.5291], ["O", 0.0193, 0.4396, 0.4837], ["Zr", 0.9787, 0.632, 0.778], ["O", 0.8664, 0.233, 0.546], ["O", 0.2021, 0.5047, 0.6748], ["O", 0.105, 0.0282, 0.3902], ["Zr", 0.3454, 0.7994, 0.7078], ["O", 0.4398, 0.7536, 0.6457], ["O", 0.2431, 0.3467, 0.7942], ["O", 0.8848, 0.9122, 0.5636], ["Si", 0.9218, 0.2686, 0.2693], ["O", 0.9764, 0.4863, 0.7247], ["Si", 0.534, 0.242, 0.572], ["O", 0.6645, 0.2119, 0.7932], ["Zr", 0.0096, 0.4463, 0.5615], ["Si", 0.4851, 0.0728, 0.4783], ["O", 0.8835, 0.7344, 0.319], ["O", 0.0521, 0.4003, 0.2455], ["O", 0.8896, 0.0349, 0.7391], ["O", 0.8557, 0.1518, 0.2251], ["O", 0.4446, 0.1478, 0.5235], ["Zr", 0.8518, 0.245, 0.4677], ["O", 0.8105, 0.3073, 0.2931], ["Zr", 0.3775, 0.5128, 0.3908], ["Zr", 0.0789, 0.8358, 0.6733], ["O", 0.7637, 0.514, 0.7756], ["O", 0.3919, 0.0618, 0.4285], ["O", 0.7042, 0.9406, 0.8184], ["O", 0.6522, 0.7679, 0.7001], ["O", 0.4231, 0.505, 0.6584], ["O", 0.6467, 0.1467, 0.4721], ["O", 0.4283, 0.2288, 0.6163], ["O", 0.9491, 0.7201, 0.6176], ["Zr", 0.8341, 0.565, 0.2832], ["O", 0.628, 0.2288, 0.3685], ["O", 0.9633, 0.1317, 0.6262], ["O", 0.9569, 0.9713, 0.8258], ["O", 0.8856, 0.5217, 0.5428], ["O", 0.9118, 0.1816, 0.822], ["O", 0.1721, 0.2261, 0.239], ["Si", 0.5231, 0.482, 0.2858], ["O", 0.7607, 0.8755, 0.3666], ["Si", 0.7326, 0.8028, 0.5477], ["O", 0.5488, 0.5656, 0.3433], ["Zr", 0.5958, 0.3582, 0.8093], ["Si", 0.6046, 0.8109, 0.6485], ["O", 0.2187, 0.0966, 0.8193], ["O", 0.1575, 0.7536, 0.728], ["O", 0.662, 0.5401, 0.2532], ["Zr", 0.2041, 0.3869, 0.2808], ["O", 0.7065, 0.7117, 0.804], ["O", 0.2613, 0.2742, 0.6974], ["O", 0.3877, 0.6977, 0.5404], ["Si", 0.6643, 0.1804, 0.3145], ["Zr", 0.7077, 0.6404, 0.733], ["O", 0.9927, 0.2287, 0.3169], ["O", 0.2527, 0.5622, 0.3373], ["O", 0.077, 0.0019, 0.6385], ["O", 0.7423, 0.4907, 0.3547], ["Zr", 0.496, 0.7877, 0.4717], ["Zr", 0.4642, 0.3487, 0.6767], ["O", 0.4279, 0.3177, 0.8461], ["Si", 0.5934, 0.1481, 0.735], ["Si", 0.7091, 0.9822, 0.377], ["Si", 0.0425, 0.4217, 0.6874], ["O", 0.8607, 0.678, 0.4352], ["Zr", 0.8787, 0.3078, 0.7814], ["Si", 0.2682, 0.2535, 0.8368], ["O", 0.64, 0.2021, 0.5958], ["O", 0.3985, 0.4898, 0.2602], ["O", 0.1241, 0.1227, 0.5462], ["Si", 0.0104, 0.0426, 0.5901], ["Zr", 0.9733, 0.5978, 0.4622], ["O", 0.0963, 0.98, 0.7359], ["Zr", 0.7799, 0.1645, 0.6242], ["H", 0.2944, 0.1933, 0.2151], ["H", 0.0256, 0.541, 0.2286], ["H", 0.0888, 0.1628, 0.2217], ["H", 0.7734, 0.0676, 0.2307], ["H", 0.0994, 0.2445, 0.8816], ["H", 0.7537, 0.7184, 0.8361], ["H", 0.7901, 0.4231, 0.8782], ["H", 0.6681, 0.844, 0.8133]]}, "definitions": "The barrier for holes is the channel's valence edge less the insulator's, and that for electrons is the insulator's conduction edge less the channel's. By our own rule, the glass's valence edge passes over one filled level for every 20 anions, which in oxides usually puts it 0.2 to 0.7 eV under the highest, and with nitrogen can put it further. Its conduction edge passes over up to as many empty levels that are spread over fewer than ten atoms.", "run_times": ["r²SCAN and HSE06 on the channel in our DFT code, 2 runs (3 to 12 atoms): 24 to 45 s each on 16 vCPUs (AMD EPYC, Intel Xeon).", "melt, quench and vibrations of the glass with PET-MAD, 6 runs (105 atoms): 1,181 to 1,304 s each on 4 vCPUs (Intel Xeon).", "r²SCAN relaxation of the glass in our DFT code, 6 runs (105 atoms): 92 to 478 s each on 16 vCPUs (AMD EPYC, Intel Xeon).", "levels of the glass in our DFT code, once with HSE06 and twice with dielectric-dependent PBE0, 6 runs (105 atoms): 206 to 408 s each on 16 vCPUs (AMD EPYC, Intel Xeon).", "melt and quench of the film with PET-MAD, 16 runs (138 atoms): 1,453 to 2,209 s each on 4 vCPUs (AMD EPYC, Intel Xeon).", "relaxation of the sheet on the film with PET-MAD and D3, 16 runs (174 atoms): 451 to 683 s each on 4 vCPUs (AMD EPYC).", "r²SCAN+rVV10 relaxation of the stack in our DFT code, 16 runs (174 atoms): 61 to 238 s each on 16 vCPUs (AMD EPYC, Intel Xeon)."]}